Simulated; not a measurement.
{"formula": "La3Ni7Ga4", "space_group": "C2/m", "property": "optical response and colour of a metal", "method": {"name": "r²SCAN", "program": "dft", "known_error": "In our tests on 21 metals, its reflectance near 633 nm missed the measured one by 4 percentage points in the median, but by 19 to 28 in copper, TiN and AuAl₂, and in an earlier test by 38 in VN."}, "notes": ["The spectrum is that of independent particles, without local fields or spin–orbit coupling. The free electrons' damping isn't calculated, but taken as 0.1 eV. The transitions between bands are smeared by 0.1 eV, and their lifetimes, which would smooth peaks and dips, are left out.", "A reflectance is a flat surface's at normal incidence, and the colour is that of its mirror reflection in daylight. They and ε are means over polarisations. The film is free-standing and has that mean ε, and the sunlight is AM1.5G. The sphere is far smaller than the wavelength, and a value for a range is a mean over photon energy.", "r²SCAN misplaces the f levels of La, so the transitions from or to them are unreliable.", "The lowest plasmon is taken as the first energy at which ε₁ rises through zero with an ε₂ under 2, or under 5 if that zero is sharp. The strongest peak of energy loss can lie far higher. Over 8 eV ε₁ often grazes zero, so the plasmon can be many eV wide, and another zero could have counted. Its energy hasn't been tested against measurement."], "structure": {"cell": {"a": 14.646, "b": 4.053, "c": 9.38, "beta": 122.97}, "sites": [["La", "2a", 0, 0, 0], ["La", "4i", 0.3126, 0, 0.3261], ["Ni", "2c", 0, 0, 0.5], ["Ni", "4i", 0.1093, 0, 0.8256], ["Ni", "4i", 0.3451, 0, 0.734], ["Ni", "4i", 0.5007, 0, 0.7001], ["Ga", "4i", 0.1095, 0, 0.377], ["Ga", "4i", 0.3199, 0, 0.9907]], "relaxed_in": "r²SCAN", "starting_structure": "a calculated one from the Alexandria database"}, "values": {"unscreened_plasma_energy_of_free_electrons_eV": 3.17, "least_unscreened_plasma_energy_over_polarisations_eV": 2.3, "polarisation_of_plasmon_and_onset": "in the direction in which the crystal conducts best", "lowest_plasmon_eV": 13.65, "interband_onset_eV": null, "reflectance_percent": {"450 nm": 53, "550 nm": 56, "633 nm": 57, "650 nm": 58}, "permittivity_at_633_nm": {"ε1": -3.5, "ε2": 20}, "interband_ε2": {"0.5 eV": 82, "0.75 eV": 55, "1 eV": 38, "1.25 eV": 31, "1.5 eV": 28, "2 eV": 20, "3 eV": 13, "5 eV": 6.9}, "plasmonic_quality_−ε1/ε2_at_633_nm": 0.17, "colour_CIELAB": {"L*": 79, "a*": 0, "b*": 2, "C*": 2}, "sunlight_absorbed_by_an_opaque_piece_percent": 40, "daylight_through_a_10_nm_film_percent": 24, "width_of_hyperbolic_range_eV": 0.0, "absorption_of_a_small_sphere_in_water_um2_per_um3": {"400 to 700 nm": 16, "700 to 1350 nm": 4.8}, "mean_interband_ε2_from_800_to_2500_nm": 44}, "ground_state": {"method": "r²SCAN", "program": "dft", "energy_above_hull_meV_per_atom": 57, "magnetic_order": "none"}, "notes_on_the_results": {"notes": ["The free electrons' plasma energy is 3.17 eV (4.0 along b, 3.0 nearly perpendicular to the bc plane and 2.3 at 9° from c). The plasmon is given for light polarised in the direction in which the crystal conducts best. With the transitions between bands, the lowest plasmon lies at 13.65 eV, where that polarisation's ε₁ rises through zero and ε₂, with the free electrons' part, is 0.81.", "For light polarised in the direction in which the crystal conducts best, the ε₂ of the transitions between bands is already over 1 at 0.3 eV, the lowest energy that is looked at, so no onset is given. A clear window, in which it stays under 1 just above the plasmon, is looked for only where the plasmon lies under 5 eV.", "At 633 nm, by axis, ε is −7.0 + 22i nearly perpendicular to the bc plane, −3.6 + 19i along b and 0.23 + 20i at 7° from c. Depending on the polarisation, the reflectance runs from 54 to 62%, a contrast of 8 points.", "The absorption of a small sphere of it in water has no strong, clear peak between 0.5 and 5 eV, but rises to 76 μm² per μm³ by 5 eV. The sphere's plasmon needs ε₁ near −3.5 and a small ε₂.", "From 1.15 eV to 1.65 eV, ε₁ is negative for one polarisation and positive for another, and that is the widest of several such stretches. But to count as hyperbolic it has to be larger in size than ε₂ in both, and no such range is 0.05 eV wide. Within that stretch it comes nearest at 1.40 eV, where ε is −8.2 + 27i along b and 3.3 + 26i at 16° from c."]}, "run_times": {"this_property": ["r²SCAN single point with independent-particle optics (14 atoms, 288 k-points, 249 bands, k·p interpolation between the k-points): 3.1 min on 16 vCPUs (Intel Xeon)."]}}